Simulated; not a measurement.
{"formula": "WOCl4", "space_group": "I4", "property": "the optical frequencies, with the atoms that move in each", "method": {"name": "lattice dynamics at Γ, starting from the crystal as relaxed in r²SCAN", "program": "our DFT code", "run_in": "r²SCAN", "as_run": ["Our DFT code calculated the vibrations at Γ by perturbation theory in r²SCAN, for the relaxed crystal."], "in_general": "The harmonic frequencies at the zone centre of the primitive cell are calculated in the ground state's own method and magnetic order, for a metal or an insulator. They leave out the longitudinal shift, anharmonicity and the rest of the zone, so they can't show that a crystal is stable. Against 15 or more crystals' measurements, r²SCAN's and HSE06's highest frequency was typically 2 or 3% off, more if soft. Our DFT code gives the force constants, or VASP the forces on displaced atoms, from which our own scripts take them. The scripts impose the crystal's symmetry and the acoustic sum rule, and find the modes."}, "notes": ["Our DFT code calculated the vibrations at Γ by perturbation theory in r²SCAN, for the relaxed crystal."], "values": {"lowest_optical_vibration_at_Γ_in_cm⁻¹": 61, "highest_vibration_at_Γ_without_the_longitudinal_shift_in_cm⁻¹": 832}, "structure": {"cell": {"a": 8.777, "c": 3.931}, "sites": [["W", "2a", 0, 0, 0], ["O", "2a", 0, 0, 0.4392], ["Cl", "8c", 0.0658, 0.7495, 0.9231]], "relaxed_in": "r²SCAN", "starting_structure": "a measured one from the Crystallography Open Database"}, "notes_on_the_results": {"notes": ["Optical vibrations at Γ in cm⁻¹, each with the element that has the largest share of its kinetic energy: 61 (100% Cl), 105 (100% Cl), 125 (×2, 94% Cl), 140 (×2, 84% Cl), 168 (60% Cl), 214 (100% Cl), 325 (100% Cl), 338 (×2, 68% O), 362 (×2, 70% Cl), 394 (99% Cl), 832 (94% O). In a polar crystal these are the transverse frequencies.", "Each element's frequency in cm⁻¹, if one of its atoms moved in every primitive cell, all in step, with the other atoms held, as a root mean square over sites and directions: W 208, O 537 and Cl 225. That leaves out the forces between an atom and its own copies, the nearest 3.9 Å away, so an atom that moved alone could be far faster. The root mean square of all the frequencies at Γ, with the three acoustic ones as zero, is 298 cm⁻¹."]}, "run_times": {"this_calculation": ["Our DFT code, r²SCAN DFPT Γ-point phonons with their ground state (6 atoms, 160 k-points): 42 s on 16 vCPUs (AMD EPYC)."]}}